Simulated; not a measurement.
{"formula": "Co3(BO3)2", "space_group": "P2_12_12", "property": "Bader charges", "method": {"name": "r²SCAN+U (U = 2.3 eV on Co), with Bader's analysis of the density", "program": "our DFT code", "known_error": "In our tests on over 100 crystals, our DFT code's and VASP's mean charges of an element differed by 0.01 e in the median, and by about 0.3 e at most, in perchlorates, where our DFT code's match a calculation with all the electrons."}, "notes": ["Sites are numbered by element in the order of the structure's list, and are given only where an element's atoms differ by 0.05 e or more.", "A Bader charge is not an oxidation state: in a salt it's usually smaller, and in an alloy it also counts how the atoms share the space.", "Our own script averages the atoms' charges, and gives any maximum of the density on a bond between two like atoms of a non-metal or metalloid to those atoms.", "The remaining notes are on the crystal's structure and ground state.", "The crystal's structure is within 0.1 Å of space group Pnnm.", "In our tests on oxides, the gap in r²SCAN with a U missed measured ones by 0.5 eV on average, and was about as often too wide as too narrow.", "r²SCAN+U can choose the wrong magnetic order, or give one to a crystal that really has none.", "With a U, an order of the d orbitals can distort a crystal far more than it really does."], "values": {"mean_charges_e": {"Co": 1.43, "B": 2.41, "O": -1.52}, "charges_of_unlike_sites_e": {"Co1": 1.45, "Co2": 1.45, "Co3": 1.39}, "mean_basin_volumes_Å3": {"Co": 9.5, "B": 1.4, "O": 12.3}}, "structure": {"cell": {"a": 4.536, "b": 5.479, "c": 8.44}, "sites": [["Co", "2a", 0, 0, 0.061], ["Co", "2a", 0, 0, 0.4321], ["Co", "2b", 0, 0.5, 0.2519], ["B", "4c", 0.0412, 0.7458, 0.7493], ["O", "4c", 0.1936, 0.793, 0.6101], ["O", "4c", 0.1993, 0.7921, 0.8871], ["O", "4c", 0.2485, 0.8177, 0.2485]], "relaxed_in": "r²SCAN+U (U = 2.3 eV on Co)", "starting_structure": "a measured one from the Crystallography Open Database"}, "ground_state": {"method": "r²SCAN+U", "program": "our DFT code", "energy_above_hull_meV_per_atom": 10, "magnetic_order": "antiferromagnetic"}, "notes_on_the_results": {"notes": ["The remaining notes are on the crystal's structure and ground state.", "The crystal's relaxation began in space group Pnnm with 22 atoms in the primitive cell, and didn't keep that symmetry."]}, "run_times": {"this_property": ["Our DFT code, r²SCAN+U single point with Bader charges (44 atoms, 96 k-points, spin-polarised): 80 s on 16 vCPUs (AMD EPYC)."]}}